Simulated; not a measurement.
{"formula": "Mn3VS6", "space_group": "R3", "property": "magnetic moments under pressure", "method": {"name": "r²SCAN, from cells of slightly less and more volume with the shape and atoms relaxed, at 0 K", "program": "dft", "known_error": "In our tests of r²SCAN on three strongly magnetic metals, the net moment's fall with pressure was within 12% of the measured one in two of them, but three times too small in YFe₂, and in 29 crystals whose d ln m/d ln V was 1 or more, another meta-GGA found no magnetic order in half, and typically differed by a factor of two in the rest."}, "notes": ["r²SCAN can give V, Cr or Mn moments that are too large, or that the real metal lacks, and may then make it far too soft. In one test, on ten metals in which a third or more of the atoms were of those elements and had at least 1 μB, three bulk moduli were 24 to 43% below the measured ones, and the rest within 18%.", "The remaining notes are on the crystal's structure and ground state.", "Without a U, r²SCAN can turn an insulating sulfide or selenide with moments into a metal, as r²SCAN did GaV₄S₈ in our tests, though most such metals had no gap in HSE06 either.", "r²SCAN can give a metal moments that are too large, or that the real one lacks, and can choose the wrong order."], "caution": "The crystal's structure or ground state is in some doubt; see the notes after the results.", "values": {"log_moment_slope_with_log_volume": 0.47, "hydrostatic_bulk_modulus_GPa": 89.9}, "structure": {"cell": {"a": 6.116, "c": 16.507}, "sites": [["Mn", "3a", 0, 0, 0], ["Mn", "3a", 0, 0, 0.1922], ["Mn", "3a", 0, 0, 0.5003], ["V", "3a", 0, 0, 0.6945], ["S", "9b", -0.0019, 0.3107, 0.0941], ["S", "9b", 0.0249, 0.6648, 0.2621]], "relaxed_in": "r²SCAN", "starting_structure": "a calculated one from the Alexandria database"}, "ground_state": {"method": "r²SCAN", "program": "dft", "energy_above_hull_meV_per_atom": 43, "magnetic_order": "ferromagnetic"}, "notes_on_the_results": {"notes": ["With 2% less and more volume (steps of 0.02 in ln V), and the shape and atoms relaxed, in the same magnetic order, the pressure changes by +1.88 and −1.72 GPa, which is a bulk modulus of 89.9 GPa. Each 1% of volume changes a by 0.32% and c by 0.36%.", "The integral of the spin density's size, which is 1.53 μB per atom, changes by −0.93% when squeezed and by +0.96% when stretched, so d ln m/d ln V is 0.47. The net moment doesn't change.", "The remaining notes are on the crystal's structure and ground state.", "The Mn and V ions lie on a symmetry axis and, by a rough count from the net moment, may have their d level partly filled, and no run started from a Jahn–Teller distortion that alternates from ion to ion. So r²SCAN could have missed a gap that needs such a distortion, or an order of the orbitals or charges."]}, "run_times": {"this_property": ["r²SCAN relaxation in a fixed cell, 5 runs (10 atoms, 8×8×8 k-mesh, spin-polarised): from 27 s (1 step) to 45 s (5 steps) on 16 vCPUs (AMD EPYC), summing to 2.9 min."]}}